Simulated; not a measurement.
{"formula": "MgCdTe2", "space_group": "Cm", "property": "piezoelectric response", "method": {"name": "r²SCAN+rVV10, from the Berry phases and stresses of strained cells, the Born charges and the vibrations at Γ, at 0 K, with the response to a field in r²SCAN", "program": "dft", "known_error": "In our tests of r²SCAN on three crystals like wurtzite, d₃₃ was 2 to 20% from the measured one, and a soft crystal's coefficients, or those whose electrons' and atoms' parts largely cancel, can be much further off."}, "notes": ["The coefficients are the independent ones of one domain, in Voigt's notation, with x along a and y in the plane of a and b. e is for a held strain, and d for a free crystal.", "The values leave out spin–orbit coupling.", "The remaining notes are on the crystal's structure and ground state.", "The gap in r²SCAN+rVV10 is typically 20 to 30% too narrow, by our tests.", "With spin–orbit coupling a gap in r²SCAN+rVV10 is usually too narrow, so it needn't be nearer the real one than the gap without."], "caution": "Some of these results are doubtful; see the notes after them.", "structure": {"cell": {"a": 15.197, "b": 4.586, "c": 7.92, "beta": 100.07}, "sites": [["Mg", "2a", 0, 0, 0], ["Mg", "2a", 0.2507, 0, 0.7508], ["Cd", "2a", 0.5011, 0, 0.5003], ["Cd", "2a", 0.7504, 0, 0.2471], ["Te", "2a", 0.065, 0, 0.6922], ["Te", "2a", 0.3123, 0, 0.4398], ["Te", "2a", 0.5613, 0, 0.1826], ["Te", "2a", 0.814, 0, 0.9322]], "relaxed_in": "r²SCAN+rVV10", "starting_structure": "a calculated one from the Alexandria database"}, "values": {"largest_longitudinal_e_C_per_m2": 0.15, "largest_longitudinal_d_pC_per_N": 4.0, "largest_shear_d_pC_per_N": 7.0, "size_of_hydrostatic_d_pC_per_N": 0.1, "largest_longitudinal_g_mV_m_per_N": 51.9, "largest_thickness_coupling_k2_percent": 0.5, "largest_shear_thickness_coupling_k2_percent": 1.1, "largest_clamped_film_e31f_C_per_m2": 0.14, "largest_harvesting_figure_GPa": 0.3, "e_C_per_m2": {"e11": -0.12, "e12": 0.06, "e13": 0.07, "e15": -0.05, "e24": 0.11, "e26": 0.05, "e31": -0.06, "e32": 0.12, "e33": -0.07, "e35": 0.08}, "d_pC_per_N": {"d11": -3.3, "d12": 1.6, "d13": 1.7, "d15": -3.0, "d24": 5.6, "d26": 2.9, "d31": -1.4, "d32": 3.4, "d33": -2.1, "d35": 3.9}, "elastic_constants_GPa": {"C11": 65.0, "C12": 26.7, "C13": 30.2, "C22": 62.6, "C23": 33.4, "C33": 57.2, "C44": 16.8, "C55": 13.9, "C66": 9.9, "C15": 1.9, "C25": 4.3, "C35": -6.2, "C46": 4.2}}, "ground_state": {"method": "r²SCAN+rVV10", "program": "dft", "energy_above_hull_meV_per_atom": 2, "magnetic_order": "none"}, "notes_on_the_results": {"notes": ["The longitudinal e is largest in size along (x, y, z) = (−0.49, 0.00, 0.87), at −0.15 C/m². Of that, +0.58 comes from the electrons with the atoms held, and −0.73 from the atoms' shifts.", "A plate's most nearly longitudinal thickness vibration has a coupling k² of up to 0.5%, with the plate's normal along (x, y, z) = (−0.48, 0.00, 0.87). Along it, the static permittivity with the cell held is 8.6, and the stiffness against stretching is 65 GPa. A shear thickness vibration's k² is up to 1.1%, with the normal along (x, y, z) = (−0.14, 0.50, 0.85). Its motion is along (x, y, z) = (0.64, 0.70, −0.31), with an e of 0.13 C/m² in size and a stiffness at zero field of 18.8 GPa. The static permittivity along that normal is 8.6.", "In a film that its substrate holds in the plane, the transverse coefficient e₃₁,f, which is the charge on its faces for a stretch in the plane, is up to 0.14 C/m² in size, with the film's normal along (x, y, z) = (−0.47, 0.00, 0.88). With that normal, e₃₁,f is +0.14 C/m² for a stretch along (x, y, z) = (0.00, 1.00, 0.00), against +0.13 for one across that. Of the +0.14, −0.54 comes from the electrons with the atoms held, and +0.68 from the atoms' shifts. The harvesting figure e₃₁,f²/ε is up to 0.3 GPa, with the normal along (x, y, z) = (−0.47, 0.00, 0.88), where the film's relative permittivity is 8.6.", "In size, the largest longitudinal d is 4.0 pC/N, along (x, y, z) = (−0.48, 0.00, 0.88). The largest voltage coefficient g of a plate with electrodes on its faces, which is d over the free crystal's permittivity, both along its normal, is 51.9 mV m/N, along (x, y, z) = (−0.48, 0.00, 0.88). The largest shear coefficient of any cut is 7.0 pC/N in size, with the field along (x, y, z) = (0.43, 0.00, 0.90), and the shear in the plane normal to the field. The hydrostatic coefficient, which is the polarisation that an equal pressure on all sides gives, is 0.1 pC/N in size.", "The electrons' and the atoms' parts largely cancel, so e and the figures that follow from it are rough."]}, "run_times": {"this_property": ["r²SCAN+rVV10 finite-difference Γ-point phonons with their ground state (8 atoms, 72 k-points): 1.8 min on 16 vCPUs (AMD EPYC).", "r²SCAN DFPT permittivity and Born charges with their ground state (8 atoms, 72 k-points, further k-points of its own for the field's response): 49 s on 16 vCPUs (AMD EPYC).", "r²SCAN+rVV10 single point with Berry-phase polarisation, 5 runs (8 atoms, 144 k-points): 83 s to 1.8 min each on 4 vCPUs (AMD EPYC), summing to 8.1 min.", "r²SCAN+rVV10 single point with Berry-phase polarisation, 4 runs (8 atoms, 144 k-points): 49 to 53 s each on 16 vCPUs (AMD EPYC), summing to 3.4 min.", "Together these used 2.1 vCPU-hours."]}}